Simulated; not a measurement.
{"title": "Ligand's substitution by a radical, on θ-TaN(0001), with a full layer of NH in the places of the next N: first Ta(NMe₂)₅ binds at N–H and loses NMe₂ as HNMe₂; and in this step the radical NH₂ replaces the grafted group's NMe₂, which leaves as a radical", "sort": "ligand's substitution by a radical", "process": "Steps of this sort occur in a plasma's half-cycle of atomic layer deposition. These molecules and this surface are one of many combinations that were calculated for comparison, and need not be a working process.", "equation": "N–Ta(NMe₂)₄* + NH₂ → N–Ta(NH₂)(NMe₂)₃* + NMe₂", "notation": "A star marks what is bound to the surface. The atoms before a grafted atom count the surface's hydrogens that its ligands have taken, and it may be bonded to more. NMe₂ is dimethylamido.", "surface": "θ-TaN(0001), with a full layer of NH in the places of the next N, carrying the product of N–H* + Ta(NMe₂)₅ → N–Ta(NMe₂)₄* + HNMe₂. Its Ta atom is bonded to one N of the face's own", "molecules": ["Ta(NMe₂)₅, pentakis(dimethylamido)tantalum (PDMAT)", "NH₂, amino radical"], "series": [{"series": "on θ-TaN(0001), with a full layer of NH in the places of the next N: first TaL₅ binds at N–H and loses L as HL; and in this step the radical NH₂ replaces the grafted group's L, which leaves as a radical", "what_changes": "the ligand L", "here": "NMe₂"}, {"series": "on θ-TaN(0001), with a full layer of NH in the places of the next N: first Ta(NMe₂)₅ binds at N–H and loses NMe₂ as HNMe₂; and in this step the radical R replaces the grafted group's NMe₂, which leaves as a radical", "what_changes": "the radical R", "here": "NH₂"}], "method": {"slab": "The slab was cut from the bulk crystal, with 7 atomic layers, and Ta outermost on both sides. The lowest 3 are held at the bulk's places. The cell has r²SCAN+rVV10's own lattice constants. θ-TaN has the structure of WC, and isn't the usual hexagonal phase, ε. Barrier films are mostly cubic or amorphous. The full, ordered layer is an idealised ending. For this record DFT relaxed all but the 36 held atoms of the slab's 144 (Ta₄₉C₈H₃₅N₅₂), in a periodic cell of 10.15 by 10.15 Å at 120° (0.89 nm²) that is 27.5 Å high.", "dft": "Plane-wave PAW DFT in our DFT code, with a cutoff of 510 eV (around which the plane waves fade out), a 3×3 mesh of k-points shifted from Γ by 0.5 and 0.5 of a step, Gaussian smearing of 0.2 eV and a dipole correction. Each gas is one molecule in a box, at the same cutoff. Structures were converged on r²SCAN+rVV10's own forces, to 0.03 eV/Å unless a doubt says otherwise, by our optimiser, in which a learned potential only chooses the next point. Each energy is then a single point with a search for lower electronic states, magnetic ones included. The values in rev-vdW-DF2 and RPBE are such single points on r²SCAN+rVV10's structures, and not those methods' own minima or saddles. RPBE has no dispersion term, so can put a state that dispersion binds, as it does a large adsorbed molecule, far too high.", "search": "Paths were searched with the potential PET-MAD (PET-MAD-S 1.6, learned from r²SCAN without spin), with D3(BJ) added. From 3 choices of reacting atoms it relaxed 160 poses with the bonds half made, tried to climb from 9 of them to saddles, and drove the bonds from 52 other starts, and found 0 paths. A path, or another reaction altogether, may exist.", "zero_point_terms": "They are harmonic, from the vibrations of 17 atoms at and around the reacting bonds, with all the others held. Each is for r²SCAN+rVV10's own states, and needn't suit a method whose value is between others.", "warnings": "The optimiser's points go through the program's interface for dynamics, which can warn of a trajectory's energy whenever the search jumps to an unrelated structure. A real change of electronic state at a given structure shows against its single point, and is then listed as a doubt."}, "known_errors": ["This sort of step hasn't been checked against measurements. Where 17 of our saddles' energies from the gas were set against experiments, mostly for small molecules on silicon and metals, r²SCAN+rVV10 was off by 0.38 eV on average (70% of their mean size), and too low in 16. On the same structures the error was 0.30 eV (55%) in rev-vdW-DF2, 0.28 eV (51%) in RPBE.", "In 97 random steps of this kind, searched with one potential, a second search with twice the tries found a path more than 0.1 eV lower, or one with no barrier, in 16, where barriers averaged 0.9 eV. Three slower ones hadn't ended, and neither search can find a mechanism that wasn't among its routes.", "On our structures, mostly of non-metals, VASP's single points repeated 133 of r²SCAN+rVV10's barriers to 0.008 eV on average (1% of their mean size), and 159 reaction energies to 0.012 eV (1%). A finer k-mesh moved such values by under 0.01 eV on average (under 1%), and by 0.17 eV at most.", "Energies are electronic ones, extrapolated to no smearing, with no zero-point, thermal or entropy terms and no spin–orbit coupling. They hold for this slab and coverage, and the slab's size wasn't varied for this case."], "doubts": ["Some of these results are doubtful; see the notes after them."], "reacting_bonds": {"where_the_product's_search_began": "at the grafted Ta", "bonds_to_form": ["Ta108–N145"], "bonds_to_break": ["Ta108–N128"]}, "outcome": "No path for this step was found, so the barrier is unknown. One search ended thus: “The search with the potential found no path.” The product is the lowest that a separate search with the potential found, relaxed by DFT.", "values": [{"quantity": "barrier", "definition": "No path was found.", "eV": null}, {"quantity": "reaction energy", "definition": "The energy of the products apart less that of the reactants apart. It's negative where the step releases energy.", "eV": {"r²SCAN+rVV10": -0.87, "rev-vdW-DF2": -0.88, "RPBE": -1.47}, "agreement": "The slab's 2 methods with dispersion agree on the sign, and span 0.01 eV, or 1% of r²SCAN+rVV10's value. RPBE, without dispersion, has the same sign as r²SCAN+rVV10.", "zero_point_term_to_add_eV": {"r²SCAN+rVV10": 0.03}}], "notes": ["In rev-vdW-DF2 the atoms' moments differ much from r²SCAN+rVV10's in the surface before the step and the surface after the step.", "In RPBE the atoms' moments differ much from r²SCAN+rVV10's in the surface before the step and the surface after the step."], "states": {"about": "All of these are r²SCAN+rVV10's, unless a key names another method. An atom's number is its place in the cell, and a bonded neighbour is any atom within about 1.3 times the sum of the covalent radii, which at a saddle can be a mere contact. Stiff vibrations are the harmonic ones above 1300 cm⁻¹, of the atoms around the reacting bonds alone. Atoms' moments are Hirshfeld's. Where a molecule has no bound empty level, its LUMO is a state of its box. A d band's centre is taken from 10 eV below the Fermi level to 5 eV above. The dipole is the whole cell's, and is positive where its positive end is on top.", "in_order": [{"state": "the surface before the step", "is": "a minimum", "lengths_Å": {"Ta108–N128": 2.03}, "bonded_neighbours_Å": {"Ta108": "N85 1.97, N137 2.03, N128 2.03, N119 2.14, N110 2.14", "N128": "C129 1.44, C127 1.45, Ta108 2.03"}, "bader_charges_e": {"Ta108": 2.63, "N128": -1.2}, "moments_muB": {"cell": -0.51, "Ta108": 0.0, "N128": 0.0}, "work_function_eV": 3.3, "d_band_centres_from_the_fermi_level_eV": {"Ta108": 0.31}, "dipole_e_Å": 0.95}, {"state": "the arriving gas", "is": "a molecule of NH₂", "stiff_vibrations_per_cm": [1533, 3361, 3453], "bonded_neighbours_Å": {"N145": "H146 1.03, H147 1.03"}, "bader_charges_e": {"N145": -0.67}, "moments_muB": {"molecule": 1.0, "N145": 0.9}, "homo_lumo_gap_eV": {"r²SCAN+rVV10": 3.94}}, {"state": "the surface after the step", "is": "a minimum", "lengths_Å": {"Ta108–N145": 2.04}, "stiff_vibrations_per_cm": [1563, 3540, 3617], "bonded_neighbours_Å": {"Ta108": "N85 1.95, N137 2.00, N145 2.04, N119 2.13, N110 2.13", "N145": "H146 1.01, H147 1.01, Ta108 2.04"}, "bader_charges_e": {"Ta108": 2.65, "N145": -1.29}, "moments_muB": {"cell": -0.41, "Ta108": 0.0, "N145": 0.0}, "work_function_eV": 3.03, "cell's_moment_by_method_muB": {"r²SCAN+rVV10": 0.4, "rev-vdW-DF2": 0.0, "RPBE": 0.0}, "dipole_e_Å": 1.09}, {"state": "the leaving gas", "is": "a molecule of C₂H₆N", "bonded_neighbours_Å": {"N128": "C129 1.43, C127 1.43"}, "bader_charges_e": {"N128": -0.78}, "moments_muB": {"molecule": 1.0, "N128": 0.74}, "homo_lumo_gap_eV": {"r²SCAN+rVV10": 3.26}}]}, "structures": {"about": "Positions in Å of the reacting groups and the atoms that hold them, with the vacuum along +z. The slab is periodic in its plane, so two bonded atoms may be printed a cell apart. The minima and saddles are r²SCAN+rVV10's.", "the surface before the step": "N85 -1.69 5.86 16.07; Ta108 -1.71 5.89 18.03; N110 0.01 7.04 18.58; N119 -3.44 4.77 18.59; C127 -0.58 4.61 20.41; N128 -0.68 4.42 18.97; C129 -0.09 3.15 18.63; H130 -0.71 5.65 20.69; H131 0.42 4.30 20.76; H132 -1.32 4.00 20.95; H133 0.99 3.14 18.88; H134 -0.54 2.32 19.20; H135 -0.19 2.94 17.57; N137 -2.75 7.38 18.95", "the surface after the step": "N85 -1.69 5.87 16.04; Ta108 -1.74 5.78 17.99; N110 -3.47 6.89 18.53; N119 0.10 4.83 18.53; N137 -2.61 4.27 18.94; N145 -0.78 7.43 18.73; H146 -1.30 8.16 19.20; H147 0.11 7.35 19.19"}, "notes_on_the_results": {"doubts": ["The program warned of the electronic state or energy of the surface before the step (unconfirmed state).", "The program warned of the electronic state or energy of the surface after the step (unconfirmed state)."]}, "run_times": ["search for the lowest product with the learned potential PET-MAD and D3(BJ), 2 runs (147 to 154 atoms): 669 to 1,194 s each on 16 vCPUs (AMD EPYC).", "first guesses at the step's saddles with the learned potential PET-MAD and D3(BJ) (154 atoms): 645 s on 16 vCPUs (Intel Xeon).", "relaxations with a learned potential, and not DFT (144 atoms): 62 s on one shared H100.", "checks of the proposed structures with the learned potential PET-MAD and D3(BJ) (154 atoms): 70 s on 8 vCPUs (Intel Xeon).", "r²SCAN+rVV10 relaxation in our DFT code, with the learned potential PET-MAD choosing the steps (108 atoms): 159 s on 16 vCPUs (AMD EPYC).", "r²SCAN+rVV10 single point in our DFT code, with a search for lower electronic states (108 atoms): 7,406 s on 16 vCPUs (AMD EPYC).", "r²SCAN+rVV10 relaxation of a molecule in our DFT code, with the learned potential PET-MAD choosing the steps (46 atoms): 51 s on 16 vCPUs (AMD EPYC).", "r²SCAN+rVV10 single point of a molecule in our DFT code, with a search for lower electronic states (46 atoms): 48 s on 16 vCPUs (AMD EPYC).", "r²SCAN+rVV10 relaxation in our DFT code, with the learned potential PET-MAD choosing the steps, 9 runs (138 to 144 atoms): 2,843 to 11,972 s each on 32 vCPUs (AMD EPYC, Intel Xeon).", "r²SCAN+rVV10 single point in our DFT code, with a search for lower electronic states, 9 runs (138 to 144 atoms): 3,180 to 13,201 s each on 32 vCPUs (AMD EPYC, AMD EPYC 9755, Intel Xeon).", "search for the step's paths with the learned potential PET-MAD and D3(BJ) (147 atoms): 20,150 s on 16 vCPUs (AMD EPYC).", "r²SCAN+rVV10 relaxation of a molecule in our DFT code, with the learned potential PET-MAD choosing the steps, 2 runs (3 to 9 atoms): 33 to 102 s each on 8 vCPUs (AMD EPYC, Intel Xeon).", "r²SCAN+rVV10 single point of a molecule in our DFT code, with a search for lower electronic states, 2 runs (3 to 9 atoms): 23 to 41 s each on 8 vCPUs (AMD EPYC, Intel Xeon).", "rev-vdW-DF2 single point of a molecule in our DFT code, with a search for lower electronic states, 2 runs (3 to 9 atoms): 13 to 30 s each on 8 vCPUs (AMD EPYC, Intel Xeon).", "RPBE single point of a molecule in our DFT code, with a search for lower electronic states, 2 runs (3 to 9 atoms): 11 to 19 s each on 8 vCPUs (AMD EPYC, Intel Xeon).", "rev-vdW-DF2 single point in our DFT code, with a search for lower electronic states, 4 runs (138 to 144 atoms): 416 to 606 s each on 32 vCPUs (AMD EPYC, Intel Xeon).", "RPBE single point in our DFT code, with a search for lower electronic states, 4 runs (138 to 144 atoms): 476 to 814 s each on 32 vCPUs (AMD EPYC, Intel Xeon).", "r²SCAN+rVV10 force constants by finite differences in our DFT code, 4 runs (138 to 144 atoms): 5,855 to 8,652 s each on 32 vCPUs (AMD EPYC, Intel Xeon 6975P-C).", "r²SCAN+rVV10 force constants by finite differences in our DFT code, 2 runs (3 to 9 atoms): 62 to 351 s each on 8 vCPUs (AMD EPYC, Intel Xeon).", "r²SCAN+rVV10 search for saddles and their ends in our DFT code, with the learned potential PET-MAD choosing the steps (147 atoms): 54,827 s on 32 vCPUs (Intel Xeon)."]}